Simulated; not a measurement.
{"formula": "Pb2B2O5", "space_group": "P1", "property": "point defect", "of": {"defect": "interstitial Pb"}, "method": {"name": "HSE06 supercell at one k-point, with the atoms held where r²SCAN left them after a search in PBEsol, and corrected for its size", "program": "VASP 6.6.1, with our DFT code for the band gap and the permittivities, and pydefect 0.10.1 for the correction"}, "notes": ["Charges from +4 to 0 were calculated, in a supercell of 108 atoms whose images lie 11.7 Å apart. There, at one mean-value k-point, away from Γ, VASP relaxed twelve defect structures with PBEsol, and then, with r²SCAN, the best at each charge that the defect held. A relaxation stops, often at its first step in the second functional, once it is predicted to gain under 4 meV more in the first or 8 meV in the second, and that gain is counted. One that runs out of steps may have up to 50 meV left. The size correction (after Kumagai and Oba) uses a static permittivity of 10.8 to 16.0 by axis.", "Each charge's spin was chosen at a k-point that splits degenerate levels, and in PBEsol unless another came close there, so a higher one may be the true one. Only its likeliest places were calculated, so a lower one may have been missed. Only the nearest neighbours are listed, so longer bonds may be left out.", "In such a compound of Pb, HSE06's gap may be too wide as well as too narrow, and the levels' depths err with it.", "The remaining notes are on the crystal's structure and ground state.", "The gap in r²SCAN is typically 20 to 30% too narrow, by our tests.", "With spin–orbit coupling a gap in r²SCAN is usually too narrow, so it needn't be nearer the real one than the gap without."], "caution": "Some of these results are doubtful; see the notes after them.", "values": {"host_band_gap_eV": 3.76, "stable_charges": [2, 1, 0], "further_charges_may_be_stable": true, "transition_levels": [{"charges": "+2/+1", "above_valence_band_eV": 2.15, "below_conduction_band_eV": 1.61}, {"charges": "+1/0", "above_valence_band_eV": 2.69, "below_conduction_band_eV": 1.07}]}, "structure": {"cell": {"a": 6.999, "b": 7.243, "c": 7.843, "alpha": 76.39, "beta": 76.63, "gamma": 73.66}, "sites": [["Pb", "1a", 0, 0, 0], ["Pb", "1a", 0.0168, 0.0841, 0.4871], ["Pb", "1a", 0.1926, 0.5564, 0.328], ["Pb", "1a", 0.566, 0.9541, 0.8559], ["Pb", "1a", 0.6642, 0.4707, 0.6621], ["Pb", "1a", 0.7514, 0.4872, 0.1711], ["B", "1a", 0.0431, 0.6396, 0.7983], ["B", "1a", 0.1895, 0.3099, 0.6991], ["B", "1a", 0.2023, 0.3453, 0.0069], ["B", "1a", 0.4906, 0.8596, 0.3942], ["B", "1a", 0.5234, 0.1634, 0.1583], ["B", "1a", 0.53, 0.1572, 0.4825], ["O", "1a", 0.0334, 0.2586, 0.0983], ["O", "1a", 0.0455, 0.1889, 0.7305], ["O", "1a", 0.0782, 0.5215, 0.6735], ["O", "1a", 0.117, 0.562, 0.9557], ["O", "1a", 0.305, 0.266, 0.8427], ["O", "1a", 0.3255, 0.2877, 0.5236], ["O", "1a", 0.3445, 0.3235, 0.1262], ["O", "1a", 0.4699, 0.9702, 0.2272], ["O", "1a", 0.4866, 0.6675, 0.4335], ["O", "1a", 0.5153, 0.9504, 0.5223], ["O", "1a", 0.614, 0.2102, 0.2933], ["O", "1a", 0.6627, 0.1712, 0.5965], ["O", "1a", 0.6709, 0.1463, 0.9938], ["O", "1a", 0.9023, 0.4318, 0.407], ["O", "1a", 0.9314, 0.8271, 0.7695]], "relaxed_in": "r²SCAN", "starting_structure": "a calculated one from the Materials Project"}, "ground_state": {"method": "r²SCAN", "program": "our DFT code", "energy_above_hull_meV_per_atom": 0, "magnetic_order": "none"}, "notes_on_the_results": {"notes": ["VASP then ran HSE06 on three of the defect's structures and on the perfect cell, with the atoms held. Those are the states that were stable in r²SCAN or might become so, and the hybrid hasn't tested any other charge. The valence-band top is the perfect cell's highest level, moved by r²SCAN's step from its k-point to the true top, and the gap of 3.8 eV is HSE06's by our DFT code. These values leave out spin–orbit coupling, which narrows the ground state's gap by 0.14 eV.", "As the Fermi level rises through the gap, the defect's charge goes from +2 to +1, then 0. (+2/+1) lies 2.15 eV above the valence-band top and 1.61 eV below the conduction-band bottom. (+1/0) lies 2.69 eV above the valence-band top and 1.07 eV below the conduction-band bottom. No negative state was found to be stable in the gap.", "Counting from the valence-band top, the study from r²SCAN's energies, in the same gap, has (+2/+1) at 2.17 eV; (+1/0) at 2.63 eV.", "At a charge of +2, it has 5 O at 2.28 to 2.70 Å and 1 B at 2.75 Å, and one Pb atom has moved 0.9 Å away from it. At a charge of +1, with one unpaired electron and 43% of the atoms' spin on one Pb, it has 5 O at 2.31 to 2.76 Å and 1 B at 2.80 Å, and one Pb atom has moved 1.0 Å away from it. At a charge of 0, it has 4 O at 2.32 to 2.73 Å, and one Pb atom has moved 1.0 Å away from it.", "No run was made at a negative charge, since the search stops where PBEsol shows no level of the defect's own for more electrons, so such a state isn't ruled out."], "on_the_method": {"known_error": "This sort of defect wasn't checked systematically, but donors' levels deeper than 0.1 eV were 0.3 eV from measured ones on average, and anion vacancies' 0.5 eV."}}, "run_times": {"this_property": ["Our DFT code, r²SCAN single point (27 atoms, 36 k-points): 12 s on 16 vCPUs (AMD EPYC).", "Our DFT code, HSE06 single point with band energies (27 atoms, 18 k-points, bands at 4 k-points): 3.3 min on 16 vCPUs (AMD EPYC).", "Our DFT code, r²SCAN single point with band energies (27 atoms, 60 k-points, bands at 4 k-points): 17 s on 16 vCPUs (AMD EPYC).", "Our DFT code, r²SCAN DFPT Γ-point phonons, permittivity and Born charges with their ground state (27 atoms, 36 k-points, further k-points of its own for the field's response): 1.8 min on 16 vCPUs (AMD EPYC).", "pydefect, finite-size charge corrections, 13 runs: 2 to 4 s each on 4 vCPUs, summing to 32 s.", "Its runs, timed or not, include those on the perfect crystal, and the semilocal search for the defect's structures."]}}